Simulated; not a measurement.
{"title": "The residual resistivity of RhSi (MnP type) with Si on sites of Rh, 3.0 for each 100 of all its sites, which is 6% of its Rh sites", "composition, at.%": {"Si": 53.0, "Rh": 47.0}, "the perfect crystal": "RhSi (MnP type), Pnma (62)", "series": ["The residual resistivity of RhSi (MnP type) with Si on sites of Rh", "The residual resistivity of RhSi (MnP type) with defects, about 3 for each 100 of all the crystal's sites", "The residual resistivity of silicides with Si on sites of the other element, about 3 for each 100 of all the crystal's sites"], "method": "The Kubo–Greenwood formula, summed by our own script on the levels and velocities of plane-wave PAW DFT in VASP 6.6.1, in r²SCAN, PBEsol and LDA, all on structures that PBEsol relaxed at 400 eV on 2×2×2 k-points. Each method has one self-consistent run on each cell, on 8 other inequivalent k-points, at 400 eV, with a Gaussian smearing of 0.1 eV and the PBE PAW datasets Si and Rh. The runs have no spin, and no moments were tried. A periodic cell conducts perfectly by itself, so each one's conductivity, as a mean over directions, was summed with an added scattering rate η of 0.1 to 0.5 eV (a Lorentzian's half width), and fitted to 1/(ρ + aη) + cη. The result is the cells' mean ρ, and the extrapolation is our own. The atoms are at rest, so it leaves out phonons, as well as grain boundaries, surfaces, spin–orbit coupling and localisation beyond the cell.", "structures found by": "Three supercells of different shapes each had 100 Si and 100 Rh sites. In each, 6 random Rh atoms were replaced by Si. Each cell was shaken and relaxed on the learned potential PET-MAD, and PBEsol then relaxed its atoms and its cell. The disorder is frozen in, and wasn't annealed. We didn't calculate whether the crystal would hold so much, or would hold it in this form, so a real film may instead have other defects, clusters or a second phase.", "our tests": "We compared about 680 of our results with about 3 defects for each 100 sites, in PBEsol, with the dilute limit by another method and program, which they needn't match exactly. In hosts with ample carriers, about 530 defects with no spin gave a median of 0.99 times that limit, with four fifths between 0.78 and 1.22 times, and all between 0.3 and 2.5. Another 70 weak scatterers, whose limit is under 5 µΩ·cm, gave 0.8 to 2.3 times, and 34 that were run with spin 0.2 to 1.9. In semimetals and other hosts with few carriers, 46 gave 0.1 to 3.3 times. That leaves out the cases that we call unresolved and ten whose guests lay in another place, and no larger amount was compared. The functionals share these errors, so their spread is no bound on them.", "lab check": "This method narrowly passed its lab check on crystals. r²SCAN (or PBEsol, for three with moments) was off by a factor of 1.32 on average, where our limit for passing is 1.35, against the measured residual resistivities of 21 crystals with 2 to 26% of vacancies or solutes. It gave 0.6 to 1.3 times the measured value, but 3.5 times for one nitride whose perfect crystal is unstable. It put in the right order all ten pairs that differ only in amount, and whose measured values differ by over 20%. None had interstitials or exchanged atoms, and none was of NiAl, TiN, Ru, Mo, Rh or Ir.", "doubts": ["The perfect crystal should give zero, but gives 27 µΩ·cm in r²SCAN, 32 µΩ·cm in PBEsol and 32 µΩ·cm in LDA, as the fit can take low transitions between a crystal's own bands for scattering. This value may be too high by about as much.", "Some of these results are doubtful; see the notes after them."], "the methods' range, as % of their mean": 1, "each element's rough share of the states at the Fermi level within the atoms' spheres, in r²SCAN, %": {"Si": 15, "Rh": 85}, "the first cell": {"vectors, Å": [[-5.454, 13.007, -0.013], [-10.949, -6.515, -6.201], [-5.454, -3.265, 12.373]], "atoms, Å": [["Si", -7.23, -2.39, -0.36], ["Si", -14.76, -4.16, 6.65], ["Si", -9.98, -2.45, -2.74], ["Si", -11.93, -4.11, 8.92], ["Si", -7.27, 0.78, -0.38], ["Si", -14.7, -0.91, 6.77], ["Si", -9.98, 0.76, -2.69], ["Si", -11.93, -0.9, 8.86], ["Si", -12.62, 0.89, 5.75], ["Si", -14.69, 2.61, 0.24], ["Si", -15.39, 0.92, 3.62], ["Si", -11.74, 2.65, 2.78], ["Si", -13.63, 1.29, 1.94], ["Si", -7.25, 4.03, -0.47], ["Si", -14.67, 2.43, 6.59], ["Si", -9.88, 4.03, -2.74], ["Si", -11.8, 2.3, 8.88], ["Si", -12.61, 4.14, 5.74], ["Si", -14.65, 5.7, 0.47], ["Si", -15.37, 4.14, 3.45], ["Si", -11.88, 5.75, 2.69], ["Si", -7.13, 7.32, -0.45], ["Si", -14.62, 5.83, 6.53], ["Si", -10.06, 7.38, -2.58], ["Si", -11.78, 5.86, 8.91], ["Si", -13.56, 4.12, 8.2], ["Si", -12.59, 7.37, 5.78], ["Si", -9.22, -4.05, 0.4], ["Si", -9.92, -5.71, 3.46], ["Si", -11.89, 8.96, 2.65], ["Si", -7.21, 10.59, -0.45], ["Si", -9.17, -4.07, 6.53], ["Si", -9.88, -5.64, 9.68], ["Si", -11.88, 8.98, 8.9], ["Si", -7.19, -2.46, 5.75], ["Si", -9.26, -0.82, 0.41], ["Si", -9.95, -2.48, 3.51], ["Si", -6.49, -0.82, 2.71], ["Si", -1.75, 0.79, -0.34], ["Si", -9.24, -0.91, 6.54], ["Si", -9.94, -2.48, 9.65], ["Si", -6.49, -0.95, 8.9], ["Si", -7.21, 0.73, 5.78], ["Si", -9.22, 2.45, 0.4], ["Si", -10.03, 0.78, 3.56], ["Si", -6.53, 2.41, 2.68], ["Si", -7.25, 0.76, 11.92], ["Si", -9.2, 2.34, 6.63], ["Si", -9.89, 0.69, 9.7], ["Si", -6.46, 2.21, 8.83], ["Si", -7.18, 4.06, 5.57], ["Si", -9.18, 5.72, 0.31], ["Si", -9.83, 4.15, 3.53], ["Si", -6.45, 5.69, 2.67], ["Si", -18.13, -2.51, 5.77], ["Si", -9.16, 5.8, 6.6], ["Si", -10.09, 4.06, 9.83], ["Si", -17.28, -0.68, 2.67], ["Si", -8.14, 4.09, 8.2], ["Si", -7.11, 7.36, 5.81], ["Si", -9.17, 8.96, 0.39], ["Si", -9.91, 7.36, 3.45], ["Si", -6.46, 8.92, 2.6], ["Si", -18.1, 0.78, 5.68], ["Si", -9.13, 8.97, 6.54], ["Si", -9.8, 7.39, 9.7], ["Si", -17.32, 2.49, 2.68], ["Si", -18.1, 4.05, -0.45], ["Si", -3.75, -0.81, 0.39], ["Si", -4.45, -2.44, 3.47], ["Si", -17.37, 5.69, -3.52], ["Si", -18.1, 4.09, 5.83], ["Si", -3.67, -0.84, 6.6], ["Si", -4.43, -2.47, 9.66], ["Si", -17.42, 5.68, 2.67], ["Si", -12.66, -5.7, -0.43], ["Si", -3.77, 2.4, 0.41], ["Si", -4.5, 0.78, 3.49], ["Si", -12.01, -4.07, -3.5], ["Si", -12.65, -5.78, 5.83], ["Si", -14.75, -4.16, 0.39], ["Si", -15.51, -5.93, 3.44], ["Si", -11.81, -4.12, 2.62], ["Si", -13.78, -4.23, 4.19], ["Si", -12.71, -2.5, -0.38], ["Si", -3.75, 5.64, 0.38], ["Si", -4.53, 4.02, 3.49], ["Si", -11.98, -0.88, -3.5], ["Si", -12.67, -2.64, 5.85], ["Si", -14.75, -1.0, 0.42], ["Si", -15.69, -2.6, 3.38], ["Si", -11.97, -0.92, 2.66], ["Si", -13.75, -1.19, 4.28], ["Si", -12.6, 0.81, -0.66], ["Si", -14.63, 2.46, -5.74], ["Si", -15.41, 0.77, -2.75], ["Si", -11.96, 2.41, -3.57], ["Si", -12.61, 3.99, -0.4], ["Si", -20.11, 2.45, 6.54], ["Si", -15.49, 3.96, -2.8], ["Si", -11.72, 5.7, -3.68], ["Si", -13.69, 5.66, -2.11], ["Si", -12.61, 7.43, -0.44], ["Si", -14.67, -7.38, 6.63], ["Si", -10.01, -5.57, -2.72], ["Si", -11.93, 9.0, -3.49], ["Rh", -13.65, -5.7, 8.02], ["Rh", -8.27, -0.84, -1.85], ["Rh", -10.97, -2.5, -4.98], ["Rh", -5.51, -0.79, -1.23], ["Rh", -13.66, -2.58, 8.02], ["Rh", -8.25, 2.36, -1.9], ["Rh", -16.4, -2.51, 7.37], ["Rh", -5.52, 2.37, -1.25], ["Rh", -13.64, 2.49, 4.29], ["Rh", -16.13, 0.83, 1.25], ["Rh", -10.94, 2.54, 5.01], ["Rh", -13.63, 0.81, 7.97], ["Rh", -8.22, 5.84, -2.03], ["Rh", -16.37, 0.71, 7.32], ["Rh", -5.5, 5.55, -1.24], ["Rh", -13.59, 4.03, 1.82], ["Rh", -13.65, 5.74, 4.32], ["Rh", -16.34, 4.1, 1.19], ["Rh", -10.91, 5.74, 4.97], ["Rh", -8.18, 8.84, -1.98], ["Rh", -16.24, 4.22, 7.43], ["Rh", -10.89, 5.82, 11.16], ["Rh", -13.62, 7.32, 1.78], ["Rh", -8.21, -4.11, 4.29], ["Rh", -10.93, -5.76, 1.19], ["Rh", -10.91, 8.96, 4.91], ["Rh", -13.58, 7.39, 8.04], ["Rh", -8.21, -4.03, 10.53], ["Rh", -10.88, -5.69, 7.43], ["Rh", -10.91, 8.96, 11.13], ["Rh", -8.21, -2.43, 1.86], ["Rh", -8.29, -0.82, 4.31], ["Rh", -10.97, -2.44, 1.23], ["Rh", -5.48, -0.86, 4.94], ["Rh", -8.17, -2.48, 8.01], ["Rh", -8.23, -0.93, 10.53], ["Rh", -10.91, -2.53, 7.41], ["Rh", -16.43, -7.42, 4.96], ["Rh", -8.33, 0.79, 1.85], ["Rh", -8.26, 2.35, 4.36], ["Rh", -11.25, 0.83, 1.32], ["Rh", -5.53, 2.36, 4.97], ["Rh", -8.18, 0.66, 8.05], ["Rh", -8.23, 2.55, 10.39], ["Rh", -10.9, 0.72, 7.38], ["Rh", -16.38, -4.21, 4.89], ["Rh", -8.18, 4.12, 1.82], ["Rh", -8.2, 5.81, 4.35], ["Rh", -10.88, 4.16, 1.22], ["Rh", -5.48, 5.72, 4.96], ["Rh", -8.13, 5.54, 10.42], ["Rh", -10.95, 4.09, 7.52], ["Rh", -16.19, -0.9, 4.88], ["Rh", -8.15, 7.29, 1.79], ["Rh", -8.18, 8.93, 4.3], ["Rh", -10.89, 7.31, 1.18], ["Rh", -16.41, 2.41, -1.3], ["Rh", -8.04, 7.39, 8.07], ["Rh", -19.08, 2.5, 4.34], ["Rh", -10.82, 7.4, 7.42], ["Rh", -16.37, 2.59, 4.97], ["Rh", -8.15, 10.6, 1.82], ["Rh", -2.69, -0.82, 4.36], ["Rh", -5.45, -2.4, 1.24], ["Rh", -16.22, 5.67, -1.32], ["Rh", -19.07, 4.02, 1.83], ["Rh", -13.69, -7.34, 4.35], ["Rh", -5.41, -2.46, 7.41], ["Rh", -16.4, 5.71, 4.92], ["Rh", -2.73, 0.79, 1.88], ["Rh", -13.74, -4.08, -1.83], ["Rh", -5.51, 0.79, 1.25], ["Rh", -10.97, -4.03, -1.23], ["Rh", -13.66, -5.6, 1.97], ["Rh", -5.43, 0.65, 7.4], ["Rh", -11.0, -4.12, 4.92], ["Rh", -2.75, 4.04, 1.84], ["Rh", -13.73, -0.9, -1.79], ["Rh", -5.48, 4.02, 1.24], ["Rh", -11.0, -0.89, -1.23], ["Rh", -13.74, -2.61, 2.01], ["Rh", -16.59, -2.49, 1.22], ["Rh", -11.13, -0.9, 4.93], ["Rh", -13.65, 0.72, -4.35], ["Rh", -13.69, 2.47, -1.93], ["Rh", -5.41, 7.29, 1.19], ["Rh", -10.95, 2.48, -1.27], ["Rh", -13.61, 4.22, -4.29], ["Rh", -5.41, 10.61, 1.21], ["Rh", -11.04, 5.61, -1.32], ["Rh", -13.6, 7.19, -4.23], ["Rh", -8.23, -4.0, -1.87], ["Rh", -10.91, -5.69, -4.94], ["Rh", -10.93, 9.09, -1.24]]}, "notes_on_the_results": {"doubts": ["The perfect crystal has few or slow carriers, which so few k-points sample poorly, so with few or weak defects the value may be off severalfold.", "A cell changed its shape by 6%, which a film's surroundings might not allow."]}, "run_times": ["relaxations with the learned potential PET-MAD, and not DFT, 4 runs (200 atoms): 24 to 27 s each on 4 vCPUs (Intel Xeon).", "PBEsol relaxation, in VASP, 4 runs (200 atoms): 1,104 to 5,843 s each on 32 vCPUs (AMD EPYC, Intel Xeon).", "r²SCAN single point with optical matrix elements, in VASP, 6 runs (200 atoms): 1,760 to 3,063 s each on 32 vCPUs (AMD EPYC, Intel Xeon).", "PBEsol single point with optical matrix elements, in VASP, 6 runs (200 atoms): 848 to 2,010 s each on 32 vCPUs (AMD EPYC, Intel Xeon).", "LDA single point with optical matrix elements, in VASP, 6 runs (200 atoms): 1,459 to 2,137 s each on 32 vCPUs (AMD EPYC, Intel Xeon)."]}